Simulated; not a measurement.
{"formula": "CaYNi2Al4", "space_group": "Amm2", "property": "Bader charges", "method": {"name": "r²SCAN, with Bader's analysis of the density", "program": "our DFT code", "known_error": "In our tests on over 100 crystals, our DFT code's and VASP's mean charges of an element differed by 0.01 e in the median, and by about 0.3 e at most, in perchlorates, where our DFT code's match a calculation with all the electrons."}, "notes": ["Sites are numbered by element in the order of the structure's list, and are given only where an element's atoms differ by 0.05 e or more.", "A Bader charge is not an oxidation state: in a salt it's usually smaller, and in an alloy it also counts how the atoms share the space.", "Our own script averages the atoms' charges, and gives any maximum of the density on a bond between two like atoms of a non-metal or metalloid to those atoms.", "Electrons between the atoms, as in an electride, count as an atom's unless the density has a maximum there."], "values": {"mean_charges_e": {"Ca": 1.32, "Y": 1.6, "Ni": -3.07, "Al": 0.81}, "charges_of_unlike_sites_e": {"Ni1": -2.93, "Ni2": -3.22, "Al1": 0.78, "Al2": 0.84}, "mean_basin_volumes_Å3": {"Ca": 13.7, "Y": 16.6, "Ni": 27.7, "Al": 14.7}}, "structure": {"cell": {"a": 6.955, "b": 4.029, "c": 10.326}, "sites": [["Ca", "2a", 0, 0, 0], ["Y", "2b", 0.5, 0, 0.11], ["Ni", "2a", 0, 0, 0.2716], ["Ni", "2b", 0.5, 0, 0.8366], ["Al", "4c", 0.1942, 0, 0.7221], ["Al", "4c", 0.3082, 0, 0.3887]], "relaxed_in": "r²SCAN", "starting_structure": "a calculated one from the Open Quantum Materials Database"}, "ground_state": {"method": "r²SCAN", "program": "our DFT code", "energy_above_hull_meV_per_atom": 9, "magnetic_order": "none"}, "run_times": {"this_property": ["Our DFT code, r²SCAN single point with Bader charges (8 atoms, 600 k-points): 40 s on 4 vCPUs (AMD EPYC)."]}}